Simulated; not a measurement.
{"material": "amorphous Ti₁O₁.₇₁N₀.₁₉ on InGaAs₂", "family": "amorphous insulators on silicon, germanium and other cubic channels", "design": {"channel": "InGaAs2", "host": "Ti", "guest": null, "share": 0.5, "nitrogen": 0.1}, "what": "one periodic stack of amorphous Ti₁O₁.₇₁N₀.₁₉ and InGaAs₂(001), with two interfaces", "formula": "Ga24In24Ti50As40N10O97", "method": "A stack is periodic, with two abrupt interfaces on InGaAs₂(001), and has no native oxide, interlayer, hydrogen or fixed charge. Both of the channel's faces end in Ga and In. The insulator has just enough extra anions to take the electrons of the faces' cut bonds. The channel is an unstrained, ordered cell of eight atoms, and not a random alloy. The insulator was melted and quenched between the faces by the learned potential PET-MAD, with every mass set to 25 u, under restraints that keep the channel whole, its back bonds free of anions, the anions apart and the film unpolarised. Then r²SCAN relaxed it for up to about eight steps at one k-point, with the channel's inner planes held, and lined up the two sides by the potentials at their atoms. The insulator's edges are medians over 6 cells of the glass alone, which PET-MAD quenched and r²SCAN relaxed. They are from PBE0 with 1/ε∞ of exact exchange, in one snapshot of PET-MAD's zero-point and 300 K vibrations. The channel's edges are HSE06's at r²SCAN's lattice, with the valence edge raised as spin–orbit coupling raises r²SCAN's. The code is our DFT code, but for the channel's lattice and spin–orbit shift and the glass's ε∞, which are VASP's.", "check_against_measurements": {"summary": "This method failed its check, against internal photoemission from one group on 12 channels and photoemission from seven groups on silicon. Between channels, a change in the insulator's conduction edge over the channel's valence edge was 0.68 eV off (root mean square), where 0.5 was allowed and predicting no change gives 0.70. A change of insulator was 0.69 eV off for electrons, against 0.64, and 0.87 for holes, against 0.92. Without silica, both were about twice as far off as predicting no change. Against internal photoemission, the conduction edges of insulators other than silica lay 0.5 eV too low on silicon, on average, and 0.5 eV too high on germanium. Barriers for holes were 0.7 eV too high on average, and Al₂O₃'s and HfO₂'s on silicon 0.9 to 2.3 eV too high. Nine of the alloy channels weren't compared, SiGe among them. The channel's gap, which the barrier for electrons subtracts, is unchecked, as are the density, the permittivity and the bonds.", "properties": {}}, "caveats": ["The potential feels no long-range field, and it sets where the ions near the interface end up, and so the interface's dipole. Melting eight pairs again in r²SCAN moved their mean barriers by up to 0.7 eV, and the standard errors leave that out.", "A stack has a gap if r²SCAN gives it over 0.3 eV at its one k-point. The others are averaged in, and the mean is unsound if they are the majority.", "By our own rule, a cell is partly crystallised if its cations' strongest Bragg peak is over half a perfect crystal's. Glassy ones have 0.15 to 0.4 of it, and some lie between.", "The hybrid's gaps of these glasses can miss those of real films by about 2 eV either way. Silica's is 9.9 eV against a measured 8.9 (Afanas'ev and Stesmans, 2000)."], "this_stack": {"electron_barrier_ev": 1.034, "hole_barrier_ev": 2.358, "r2scan_gap_at_one_k_point_ev": 1.236}, "mean_of_all_stacks": {"electron_barrier_ev": 1.251, "hole_barrier_ev": 2.14, "percent_with_a_gap": 100.0}, "partly_crystallised": false, "strongest_bragg_peak_of_the_cations": 0.149, "mean_atom_of_the_channel_faces": {"bonds_to_insulator_anions": 2.188, "bonds_to_insulator_cations": 0.312, "bonds_along_the_face": 0.0, "share_with_under_four_bonds": 0.0}, "largest_force_left_ev_angstrom": 0.401, "quench_ps": 14.4, "structure_from_learned_potential": {"lattice_angstrom": [[11.782, 0.0, 0.0], [0.0, 11.782, 0.0], [0.0, 0.0, 31.693]], "sites_fractional": [["Ga", 0.9695, 0.9753, 0.4525], ["In", 0.2871, 0.2931, 0.4597], ["Ga", 0.9737, 0.4906, 0.4601], ["In", 0.2547, 0.7791, 0.4658], ["Ga", 0.4946, 0.9828, 0.4595], ["In", 0.7805, 0.2637, 0.4741], ["Ga", 0.5113, 0.5222, 0.4632], ["In", 0.7351, 0.7531, 0.4666], ["As", 0.1162, 0.3824, 0.4176], ["As", 0.3973, 0.1362, 0.4182], ["As", 0.1142, 0.8748, 0.4117], ["As", 0.3795, 0.6346, 0.4187], ["As", 0.6229, 0.3725, 0.4252], ["As", 0.8809, 0.1352, 0.4172], ["As", 0.6113, 0.8673, 0.4132], ["As", 0.8754, 0.6311, 0.4186], ["Ga", 0.0041, 0.252, 0.371], ["In", 0.2558, 0.009, 0.3722], ["Ga", 0.9988, 0.7468, 0.3702], ["In", 0.2523, 0.5062, 0.3713], ["Ga", 0.5093, 0.2545, 0.3721], ["In", 0.7478, 0.0008, 0.3717], ["Ga", 0.4956, 0.7465, 0.3698], ["In", 0.7473, 0.4974, 0.373], ["As", 0.1151, 0.125, 0.3253], ["As", 0.385, 0.375, 0.3253], ["As", 0.1151, 0.625, 0.3253], ["As", 0.385, 0.875, 0.3253], ["As", 0.6151, 0.125, 0.3253], ["As", 0.885, 0.375, 0.3253], ["As", 0.6151, 0.625, 0.3253], ["As", 0.885, 0.875, 0.3253], ["Ga", 0.0, 0.0, 0.2788], ["In", 0.25, 0.25, 0.2788], ["Ga", 0.0, 0.5, 0.2788], ["In", 0.25, 0.75, 0.2788], ["Ga", 0.5, 0.0, 0.2788], ["In", 0.75, 0.25, 0.2788], ["Ga", 0.5, 0.5, 0.2788], ["In", 0.75, 0.75, 0.2788], ["As", 0.1151, 0.375, 0.2323], ["As", 0.385, 0.125, 0.2323], ["As", 0.1151, 0.875, 0.2323], ["As", 0.385, 0.625, 0.2323], ["As", 0.6151, 0.375, 0.2323], ["As", 0.885, 0.125, 0.2323], ["As", 0.6151, 0.875, 0.2323], ["As", 0.885, 0.625, 0.2323], ["Ga", 0.0, 0.25, 0.1859], ["In", 0.25, 0.0, 0.1859], ["Ga", 0.0, 0.75, 0.1859], ["In", 0.25, 0.5, 0.1859], ["Ga", 0.5, 0.25, 0.1859], ["In", 0.75, 0.0, 0.1859], ["Ga", 0.5, 0.75, 0.1859], ["In", 0.75, 0.5, 0.1859], ["As", 0.1151, 0.125, 0.1394], ["As", 0.385, 0.375, 0.1394], ["As", 0.1151, 0.625, 0.1394], ["As", 0.385, 0.875, 0.1394], ["As", 0.6151, 0.125, 0.1394], ["As", 0.885, 0.375, 0.1394], ["As", 0.6151, 0.625, 0.1394], ["As", 0.885, 0.875, 0.1394], ["Ga", 0.0019, 0.0025, 0.0921], ["In", 0.2435, 0.2551, 0.0922], ["Ga", 0.9944, 0.5066, 0.0956], ["In", 0.2457, 0.7519, 0.0906], ["Ga", 0.4947, 0.0062, 0.0938], ["In", 0.7472, 0.2511, 0.0915], ["Ga", 0.4986, 0.5016, 0.0919], ["In", 0.7433, 0.7537, 0.0928], ["As", 0.1231, 0.4049, 0.0489], ["As", 0.3769, 0.1256, 0.0462], ["As", 0.1066, 0.8756, 0.042], ["As", 0.3861, 0.6296, 0.045], ["As", 0.6039, 0.369, 0.0453], ["As", 0.8956, 0.1371, 0.0443], ["As", 0.614, 0.8899, 0.0475], ["As", 0.8659, 0.6115, 0.0496], ["Ga", 0.9872, 0.3055, 0.0072], ["In", 0.27, 0.9807, 0.999], ["Ga", 0.9681, 0.7451, 0.0063], ["In", 0.2771, 0.4947, 0.9935], ["Ga", 0.4701, 0.2651, 0.9979], ["In", 0.773, 0.9913, 0.0035], ["Ga", 0.5012, 0.7634, 0.0018], ["In", 0.7338, 0.4891, 0.997], ["Ti", 0.6892, 0.5829, 0.6927], ["O", 0.3686, 0.8443, 0.9785], ["Ti", 0.082, 0.6763, 0.5411], ["Ti", 0.798, 0.0692, 0.8883], ["O", 0.6689, 0.1281, 0.8722], ["Ti", 0.4128, 0.879, 0.9203], ["O", 0.884, 0.9616, 0.7668], ["O", 0.0056, 0.2317, 0.5563], ["O", 0.9789, 0.3279, 0.6685], ["Ti", 0.4274, 0.3866, 0.7548], ["Ti", 0.9089, 0.4368, 0.6401], ["Ti", 0.108, 0.5878, 0.6404], ["Ti", 0.8222, 0.8391, 0.9243], ["N", 0.4109, 0.9304, 0.8076], ["Ti", 0.6702, 0.4177, 0.8806], ["O", 0.7828, 0.703, 0.686], ["O", 0.9684, 0.259, 0.7989], ["O", 0.0388, 0.2641, 0.8745], ["O", 0.1717, 0.4047, 0.5296], ["Ti", 0.4045, 0.8239, 0.67], ["O", 0.5406, 0.4204, 0.6203], ["O", 0.5477, 0.8159, 0.6429], ["O", 0.5427, 0.1856, 0.9557], ["O", 0.654, 0.9288, 0.8028], ["Ti", 0.3625, 0.9298, 0.5412], ["Ti", 0.0232, 0.4077, 0.545], ["O", 0.3865, 0.1935, 0.6237], ["O", 0.2114, 0.1876, 0.5028], ["Ti", 0.8017, 0.8836, 0.8111], ["O", 0.539, 0.11, 0.7456], ["O", 0.2944, 0.4005, 0.8674], ["O", 0.5311, 0.5885, 0.6778], ["O", 0.5064, 0.9903, 0.896], ["O", 0.8785, 0.1129, 0.6281], ["O", 0.9631, 0.5695, 0.6702], ["O", 0.8966, 0.5036, 0.8065], ["O", 0.2859, 0.9297, 0.6514], ["O", 0.8631, 0.3666, 0.9754], ["N", 0.216, 0.5242, 0.929], ["Ti", 0.1305, 0.8963, 0.6745], ["O", 0.4662, 0.8922, 0.7151], ["Ti", 0.6698, 0.3323, 0.6274], ["O", 0.1739, 0.6414, 0.5907], ["Ti", 0.2196, 0.1644, 0.7727], ["O", 0.7624, 0.1898, 0.762], ["O", 0.781, 0.9101, 0.8695], ["Ti", 0.33, 0.3347, 0.6397], ["Ti", 0.264, 0.1021, 0.8891], ["O", 0.4532, 0.8008, 0.5527], ["Ti", 0.3096, 0.4808, 0.5381], ["Ti", 0.1539, 0.3659, 0.9094], ["Ti", 0.0497, 0.1298, 0.8436], ["O", 0.3215, 0.4205, 0.592], ["Ti", 0.045, 0.8918, 0.7761], ["N", 0.1032, 0.058, 0.66], ["O", 0.7775, 0.1619, 0.5286], ["O", 0.571, 0.3455, 0.7384], ["O", 0.3865, 0.3895, 0.6882], ["O", 0.0967, 0.7352, 0.663], ["O", 0.363, 0.5316, 0.7474], ["O", 0.4391, 0.0599, 0.5552], ["O", 0.0652, 0.3151, 0.9547], ["O", 0.7826, 0.7337, 0.8025], ["O", 0.745, 0.9795, 0.6799], ["N", 0.5408, 0.3195, 0.8775], ["Ti", 0.9401, 0.7294, 0.6922], ["Ti", 0.6078, 0.6464, 0.9303], ["Ti", 0.1186, 0.1254, 0.5365], ["O", 0.2218, 0.5215, 0.6671], ["Ti", 0.9425, 0.3836, 0.8395], ["Ti", 0.3604, 0.571, 0.6946], ["O", 0.382, 0.6777, 0.6271], ["O", 0.3295, 0.7219, 0.7021], ["O", 0.7553, 0.9842, 0.9386], ["O", 0.2483, 0.84, 0.5644], ["Ti", 0.5181, 0.1203, 0.5979], ["O", 0.8815, 0.1654, 0.9231], ["O", 0.4741, 0.7962, 0.8655], ["O", 0.5216, 0.0419, 0.6491], ["O", 0.3145, 0.0175, 0.935], ["Ti", 0.5814, 0.7005, 0.5419], ["O", 0.5363, 0.7885, 0.9427], ["Ti", 0.6315, 0.9425, 0.6419], ["O", 0.6513, 0.0007, 0.5866], ["O", 0.2292, 0.2223, 0.9156], ["O", 0.6828, 0.8214, 0.532], ["O", 0.099, 0.6991, 0.8759], ["O", 0.7436, 0.7104, 0.9123], ["O", 0.967, 0.7564, 0.5643], ["Ti", 0.5146, 0.5709, 0.6151], ["Ti", 0.863, 0.1804, 0.5766], ["N", 0.0203, 0.4583, 0.8898], ["O", 0.205, 0.1716, 0.8314], ["O", 0.6692, 0.2369, 0.6708], ["O", 0.9571, 0.884, 0.6705], ["O", 0.8921, 0.0842, 0.8378], ["N", 0.0128, 0.4767, 0.5968], ["Ti", 0.8887, 0.0262, 0.6747], ["O", 0.6366, 0.6306, 0.5915], ["N", 0.8579, 0.89, 0.4857], ["Ti", 0.5358, 0.1678, 0.9001], ["Ti", 0.4365, 0.9975, 0.7544], ["O", 0.6725, 0.5307, 0.8414], ["O", 0.8769, 0.9942, 0.5608], ["O", 0.6148, 0.635, 0.9871], ["Ti", 0.8984, 0.1326, 0.7749], ["O", 0.1438, 0.9025, 0.728], ["Ti", 0.9586, 0.8884, 0.5312], ["O", 0.0951, 0.785, 0.5019], ["O", 0.7497, 0.4683, 0.6574], ["O", 0.1153, 0.0215, 0.8781], ["Ti", 0.0697, 0.2117, 0.6865], ["Ti", 0.0717, 0.5957, 0.9161], ["O", 0.8199, 0.3253, 0.5995], ["Ti", 0.9157, 0.3143, 0.9219], ["O", 0.6129, 0.2347, 0.5866], ["O", 0.4721, 0.5782, 0.9068], ["O", 0.1963, 0.2495, 0.6482], ["O", 0.301, 0.0662, 0.7422], ["N", 0.3613, 0.9189, 0.4841], ["O", 0.68, 0.4892, 0.9316], ["O", 0.9085, 0.3787, 0.4958], ["O", 0.9716, 0.8573, 0.8278], ["O", 0.072, 0.0618, 0.7853], ["O", 0.1754, 0.8477, 0.8113], ["Ti", 0.0805, 0.8512, 0.8702], ["Ti", 0.5377, 0.9213, 0.8423], ["O", 0.9788, 0.7602, 0.744], ["O", 0.4698, 0.425, 0.8078], ["Ti", 0.3362, 0.5494, 0.885], ["O", 0.0517, 0.0122, 0.5055], ["O", 0.6197, 0.0236, 0.4934], ["O", 0.3661, 0.3568, 0.9754], ["O", 0.9421, 0.1322, 0.7145], ["O", 0.4021, 0.1585, 0.8642], ["O", 0.9717, 0.8596, 0.9109], ["O", 0.2728, 0.8507, 0.8867], ["O", 0.3906, 0.4244, 0.4923], ["O", 0.3479, 0.2689, 0.7809], ["O", 0.1435, 0.2485, 0.7336], ["Ti", 0.3243, 0.7067, 0.5738], ["Ti", 0.4099, 0.3163, 0.8422], ["Ti", 0.6389, 0.2141, 0.7281], ["O", 0.8518, 0.8336, 0.9842], ["O", 0.442, 0.5842, 0.5589], ["Ti", 0.318, 0.8036, 0.8348], ["O", 0.0144, 0.6539, 0.9632], ["O", 0.3141, 0.6467, 0.8417], ["O", 0.0186, 0.5539, 0.5123], ["O", 0.2082, 0.0653, 0.5784], ["Ti", 0.7655, 0.582, 0.8], ["N", 0.6052, 0.6274, 0.4917], ["Ti", 0.2406, 0.0891, 0.6337], ["N", 0.818, 0.3511, 0.8736], ["O", 0.7068, 0.5516, 0.747], ["O", 0.2591, 0.6304, 0.5212], ["Ti", 0.7218, 0.9785, 0.5317]]}, "structure_after_r2scan": {"lattice_angstrom": [[11.782, 0.0, 0.0], [0.0, 11.782, 0.0], [0.0, 0.0, 31.693]], "sites_fractional": [["Ga", 0.9686, 0.9745, 0.4562], ["In", 0.2862, 0.2837, 0.4606], ["Ga", 0.9781, 0.48, 0.4599], ["In", 0.256, 0.7859, 0.4661], ["Ga", 0.5008, 0.9763, 0.4587], ["In", 0.7866, 0.2568, 0.4751], ["Ga", 0.5149, 0.5128, 0.4631], ["In", 0.7393, 0.7412, 0.4664], ["As", 0.1198, 0.3762, 0.4175], ["As", 0.4009, 0.1317, 0.419], ["As", 0.1113, 0.8753, 0.4137], ["As", 0.3808, 0.6335, 0.4213], ["As", 0.6257, 0.3648, 0.4252], ["As", 0.884, 0.131, 0.4177], ["As", 0.6168, 0.8606, 0.4132], ["As", 0.8825, 0.6254, 0.419], ["Ga", 0.0047, 0.2506, 0.3709], ["In", 0.2548, 0.0081, 0.3731], ["Ga", 0.9994, 0.7466, 0.3704], ["In", 0.253, 0.5068, 0.3722], ["Ga", 0.5084, 0.2536, 0.3719], ["In", 0.7483, 0.0001, 0.3719], ["Ga", 0.4948, 0.7447, 0.3701], ["In", 0.7473, 0.4963, 0.3735], ["As", 0.1151, 0.125, 0.3253], ["As", 0.385, 0.375, 0.3253], ["As", 0.1151, 0.625, 0.3253], ["As", 0.385, 0.875, 0.3253], ["As", 0.6151, 0.125, 0.3253], ["As", 0.885, 0.375, 0.3253], ["As", 0.6151, 0.625, 0.3253], ["As", 0.885, 0.875, 0.3253], ["Ga", 0.0, 0.0, 0.2788], ["In", 0.25, 0.25, 0.2788], ["Ga", 0.0, 0.5, 0.2788], ["In", 0.25, 0.75, 0.2788], ["Ga", 0.5, 0.0, 0.2788], ["In", 0.75, 0.25, 0.2788], ["Ga", 0.5, 0.5, 0.2788], ["In", 0.75, 0.75, 0.2788], ["As", 0.1151, 0.375, 0.2323], ["As", 0.385, 0.125, 0.2323], ["As", 0.1151, 0.875, 0.2323], ["As", 0.385, 0.625, 0.2323], ["As", 0.6151, 0.375, 0.2323], ["As", 0.885, 0.125, 0.2323], ["As", 0.6151, 0.875, 0.2323], ["As", 0.885, 0.625, 0.2323], ["Ga", 0.0, 0.25, 0.1859], ["In", 0.25, 0.0, 0.1859], ["Ga", 0.0, 0.75, 0.1859], ["In", 0.25, 0.5, 0.1859], ["Ga", 0.5, 0.25, 0.1859], ["In", 0.75, 0.0, 0.1859], ["Ga", 0.5, 0.75, 0.1859], ["In", 0.75, 0.5, 0.1859], ["As", 0.1151, 0.125, 0.1394], ["As", 0.385, 0.375, 0.1394], ["As", 0.1151, 0.625, 0.1394], ["As", 0.385, 0.875, 0.1394], ["As", 0.6151, 0.125, 0.1394], ["As", 0.885, 0.375, 0.1394], ["As", 0.6151, 0.625, 0.1394], ["As", 0.885, 0.875, 0.1394], ["Ga", 0.0023, 0.0, 0.0923], ["In", 0.2466, 0.2526, 0.092], ["Ga", 0.998, 0.5037, 0.0949], ["In", 0.2478, 0.7491, 0.091], ["Ga", 0.4987, 0.0028, 0.0934], ["In", 0.7509, 0.247, 0.0917], ["Ga", 0.5002, 0.4983, 0.0923], ["In", 0.7475, 0.75, 0.0925], ["As", 0.1285, 0.403, 0.0483], ["As", 0.3825, 0.1239, 0.0468], ["As", 0.1051, 0.8686, 0.043], ["As", 0.386, 0.622, 0.0454], ["As", 0.6062, 0.365, 0.0469], ["As", 0.8976, 0.1322, 0.044], ["As", 0.6173, 0.884, 0.0468], ["As", 0.8665, 0.6042, 0.0491], ["Ga", 0.9863, 0.3039, 0.0088], ["In", 0.2699, 0.9747, 0.0041], ["Ga", 0.9725, 0.734, 0.0056], ["In", 0.2835, 0.4875, 0.9908], ["Ga", 0.4788, 0.2601, 0.9984], ["In", 0.776, 0.9848, 0.0027], ["Ga", 0.5048, 0.7517, 0.0035], ["In", 0.7328, 0.4813, 0.9965], ["Ti", 0.6951, 0.5961, 0.6886], ["O", 0.3763, 0.8442, 0.9838], ["Ti", 0.0866, 0.6597, 0.544], ["Ti", 0.7971, 0.0569, 0.8873], ["O", 0.6584, 0.0915, 0.8682], ["Ti", 0.4127, 0.873, 0.9248], ["O", 0.889, 0.9644, 0.769], ["O", 0.9964, 0.2364, 0.5576], ["O", 0.993, 0.3354, 0.6676], ["Ti", 0.4306, 0.409, 0.7651], ["Ti", 0.9229, 0.4462, 0.6402], ["Ti", 0.1212, 0.5995, 0.6427], ["Ti", 0.8294, 0.828, 0.9247], ["N", 0.4222, 0.9466, 0.8153], ["Ti", 0.6705, 0.4098, 0.8771], ["O", 0.7924, 0.7161, 0.6816], ["O", 0.9836, 0.2497, 0.8025], ["O", 0.0315, 0.2535, 0.8796], ["O", 0.1858, 0.3891, 0.5391], ["Ti", 0.4277, 0.8506, 0.6751], ["O", 0.5441, 0.3869, 0.6284], ["O", 0.5647, 0.8007, 0.6524], ["O", 0.56, 0.1868, 0.9563], ["O", 0.6607, 0.9149, 0.8051], ["Ti", 0.4014, 0.918, 0.5419], ["Ti", 0.0321, 0.4017, 0.5468], ["O", 0.4115, 0.1833, 0.6315], ["O", 0.1916, 0.1843, 0.5005], ["Ti", 0.8099, 0.8736, 0.8107], ["O", 0.5488, 0.1237, 0.7556], ["O", 0.2877, 0.3736, 0.8725], ["O", 0.5362, 0.5754, 0.6761], ["O", 0.5076, 0.9828, 0.9049], ["O", 0.8883, 0.1182, 0.6244], ["O", 0.975, 0.5789, 0.6703], ["O", 0.8959, 0.489, 0.804], ["O", 0.2985, 0.9457, 0.6542], ["O", 0.8584, 0.3586, 0.9772], ["N", 0.2226, 0.5142, 0.9267], ["Ti", 0.1454, 0.9052, 0.6759], ["O", 0.4785, 0.8994, 0.7246], ["Ti", 0.6851, 0.3313, 0.638], ["O", 0.1814, 0.6595, 0.5934], ["Ti", 0.223, 0.1667, 0.7761], ["O", 0.7725, 0.1973, 0.7711], ["O", 0.7924, 0.898, 0.8695], ["Ti", 0.3645, 0.3302, 0.6456], ["Ti", 0.2569, 0.0912, 0.8955], ["O", 0.4773, 0.7793, 0.5507], ["Ti", 0.3221, 0.4672, 0.5406], ["Ti", 0.1527, 0.3577, 0.9106], ["Ti", 0.0515, 0.1298, 0.8449], ["O", 0.3499, 0.4269, 0.5996], ["Ti", 0.0619, 0.8918, 0.7776], ["N", 0.1146, 0.07, 0.664], ["O", 0.7861, 0.1461, 0.5285], ["O", 0.5764, 0.3634, 0.7581], ["O", 0.3933, 0.391, 0.6962], ["O", 0.1079, 0.7448, 0.6657], ["O", 0.3857, 0.5548, 0.7498], ["O", 0.451, 0.0583, 0.5628], ["O", 0.0576, 0.3163, 0.9561], ["O", 0.7969, 0.7218, 0.8043], ["O", 0.764, 0.9827, 0.6789], ["N", 0.5479, 0.3025, 0.8718], ["Ti", 0.9499, 0.7398, 0.6916], ["Ti", 0.6096, 0.6347, 0.9298], ["Ti", 0.1071, 0.1273, 0.5384], ["O", 0.2319, 0.5377, 0.6722], ["Ti", 0.9444, 0.3784, 0.8409], ["Ti", 0.3759, 0.5811, 0.6951], ["O", 0.3945, 0.6548, 0.6234], ["O", 0.3503, 0.735, 0.6971], ["O", 0.7574, 0.9699, 0.938], ["O", 0.2864, 0.8464, 0.5688], ["Ti", 0.5403, 0.1052, 0.6041], ["O", 0.8642, 0.1574, 0.9261], ["O", 0.4855, 0.7966, 0.8659], ["O", 0.5356, 0.0149, 0.6529], ["O", 0.309, 0.007, 0.9403], ["Ti", 0.5999, 0.6741, 0.5435], ["O", 0.5274, 0.769, 0.9438], ["Ti", 0.6553, 0.9231, 0.6436], ["O", 0.6577, 0.9808, 0.5895], ["O", 0.2146, 0.2072, 0.9227], ["O", 0.6994, 0.7965, 0.5358], ["O", 0.1109, 0.694, 0.8747], ["O", 0.7454, 0.7009, 0.9143], ["O", 0.9624, 0.7309, 0.5629], ["Ti", 0.5077, 0.5397, 0.6129], ["Ti", 0.84, 0.1971, 0.5796], ["N", 0.0267, 0.4544, 0.8873], ["O", 0.2101, 0.1724, 0.8347], ["O", 0.6796, 0.2489, 0.6852], ["O", 0.9727, 0.8952, 0.6715], ["O", 0.8979, 0.0792, 0.8407], ["N", 0.0259, 0.4844, 0.5965], ["Ti", 0.9052, 0.037, 0.6728], ["O", 0.6388, 0.5989, 0.5953], ["N", 0.8572, 0.8827, 0.4874], ["Ti", 0.5408, 0.159, 0.9016], ["Ti", 0.4469, 0.0088, 0.762], ["O", 0.6703, 0.5222, 0.8372], ["O", 0.8734, 0.954, 0.5661], ["O", 0.6168, 0.6234, 0.987], ["Ti", 0.9084, 0.1278, 0.774], ["O", 0.1597, 0.903, 0.7295], ["Ti", 0.9608, 0.8696, 0.5331], ["O", 0.1116, 0.7786, 0.5095], ["O", 0.761, 0.472, 0.6609], ["O", 0.1155, 0.0153, 0.8789], ["Ti", 0.0875, 0.2217, 0.6873], ["Ti", 0.0825, 0.5901, 0.9145], ["O", 0.826, 0.3447, 0.6026], ["Ti", 0.9092, 0.3018, 0.9236], ["O", 0.6625, 0.2089, 0.5984], ["O", 0.4753, 0.5646, 0.9035], ["O", 0.2205, 0.257, 0.6524], ["O", 0.3103, 0.0705, 0.7476], ["N", 0.3709, 0.9141, 0.4859], ["O", 0.6774, 0.4779, 0.9293], ["O", 0.909, 0.375, 0.4966], ["O", 0.9815, 0.8526, 0.8276], ["O", 0.0809, 0.0588, 0.786], ["O", 0.1876, 0.8491, 0.8122], ["Ti", 0.0873, 0.8451, 0.8704], ["Ti", 0.5527, 0.927, 0.8477], ["O", 0.9865, 0.7659, 0.7439], ["O", 0.4341, 0.447, 0.8216], ["Ti", 0.3523, 0.5302, 0.8753], ["O", 0.0451, 0.0048, 0.5105], ["O", 0.6141, 0.9968, 0.4998], ["O", 0.3757, 0.3503, 0.9748], ["O", 0.9475, 0.1406, 0.7149], ["O", 0.3978, 0.1514, 0.874], ["O", 0.9801, 0.8471, 0.9119], ["O", 0.2798, 0.8474, 0.8885], ["O", 0.3938, 0.4115, 0.4928], ["O", 0.3562, 0.2741, 0.7851], ["O", 0.1508, 0.2537, 0.737], ["Ti", 0.34, 0.6981, 0.5724], ["Ti", 0.3989, 0.2955, 0.8446], ["Ti", 0.6458, 0.2334, 0.742], ["O", 0.8578, 0.8268, 0.9845], ["O", 0.458, 0.5669, 0.5553], ["Ti", 0.3336, 0.8057, 0.8372], ["O", 0.0228, 0.6436, 0.9627], ["O", 0.3235, 0.6488, 0.8413], ["O", 0.0386, 0.5381, 0.5104], ["O", 0.2039, 0.0856, 0.5813], ["Ti", 0.7689, 0.5731, 0.7974], ["N", 0.6181, 0.6088, 0.4917], ["Ti", 0.2523, 0.099, 0.6343], ["N", 0.8178, 0.3426, 0.8743], ["O", 0.7119, 0.5637, 0.7426], ["O", 0.2679, 0.6116, 0.5262], ["Ti", 0.7323, 0.9538, 0.5325]]}, "definitions": "The barrier for holes is the channel's valence edge less the insulator's, and that for electrons is the insulator's conduction edge less the channel's. By our own rule, the glass's valence edge passes over one filled level for every 20 anions, which in oxides usually puts it 0.2 to 0.7 eV under the highest, and with nitrogen can put it further. Its conduction edge passes over up to as many empty levels that are spread over fewer than ten atoms.", "run_times": ["r²SCAN and HSE06 on the channel's crystal in our DFT code (8 atoms): 279 s on 16 vCPUs (AMD EPYC).", "melt, quench and vibrations of the glass with PET-MAD, 6 runs (105 atoms): 2,280 to 2,873 s each on 4 vCPUs (AMD EPYC).", "r²SCAN relaxation of the glass in our DFT code, 6 runs (105 atoms): 161 to 489 s each on 16 vCPUs (AMD EPYC).", "levels of the glass in our DFT code, once with HSE06 and twice with dielectric-dependent PBE0, 6 runs (105 atoms): 326 to 529 s each on 16 vCPUs (AMD EPYC, Intel Xeon).", "melt and quench of the insulator on the channel with PET-MAD, 10 runs (245 atoms): 567 to 1,699 s each on 16 vCPUs (AMD EPYC, Intel Xeon).", "r²SCAN relaxation of the stack in our DFT code, 10 runs (245 atoms): 307 to 606 s each on 16 vCPUs (AMD EPYC, Intel Xeon)."]}